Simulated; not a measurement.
{"material": "amorphous SiO₂/largely crystalline HfO₂ with an oxide layer of Tl", "family": "dipole layers between amorphous silica and largely crystalline hafnia", "design": {"dopant": "Tl", "codopant": null, "share": 50}, "added_cations_1e14_per_cm2": {"Tl": 7.26}, "method": "Learned potentials made this structure. NEP89 quenched the two films, and PET-MAD relaxed them, and then, with every mass set to 25 u, melted the middle of the stack at 5000 K, held it at 3200 K for 4.5 ps, cooled it to 1400 K in 9 ps and then to 100 K, and relaxed it. r²SCAN at 500 eV (PAW, Γ point, dipole correction) then relaxed it for up to 12 steps, towards 0.12 eV/Å. Atoms tagged 0 stayed where the potentials put them, and those tagged 2 moved as one body. The undoped stacks' and crystalline oxides' values were calculated beforehand in the DFT code, with the same PAW files. A threshold shift is the vacuum step of a blank, which is the same stack with a layer of HfO₂, less this stack's.", "check_against_measurements": "This method missed its check: for six elements, differences between mean shifts were 0.32 V off, where 0.25 was allowed and predicting no change gives 0.44. That supports a large change's direction, and not its size. The other quantities are unchecked. No measured shift was compared for Tl.", "limits": "There is no silicon channel, gate metal or fixed charge, and the layer was put at the interface by hand. The potentials have no explicit long-range electrostatics. PET-MAD's energies favour large dipoles more than r²SCAN's do, so it probably exaggerates differences between layers. The slab's free faces can set its gap. The melt's height is fixed by an assumed volume for each oxide, which the added thickness mostly repeats.", "note": "This is one small glass. Its step scatters from glass to glass by 0.6 to 1.2 V, depending on the layer, so only the mean of many is a prediction. A state's shares are as the DFT code divides it among the atoms, and another division would give other shares.", "zero_of_the_shifts": "The blank only adds HfO₂ to HfO₂, which should shift nothing, yet its vacuum step lies 0.26 ± 0.05 V from that of the stack with no layer, for an unknown cause. So the zero of these shifts is unsure by about that much, and those from the blank were mostly more negative than the measured ones.", "threshold_shift_of_all_cells_V": {"mean": -1.111, "standard_error": 0.082, "cells": 122, "mean_from_the_stack_with_no_layer": -0.859}, "r2SCAN": {"vacuum_step_hafnia_less_silica_eV": -0.115, "slab_gap_eV": 3.522, "highest_filled_state_shares": {"Si": 0.01, "O": 0.61, "Hf": 0.03, "Tl": 0.34}, "lowest_empty_state_shares": {"Si": 0.0, "O": 0.27, "Hf": 0.05, "Tl": 0.68}, "threshold_shift_V": -1.413, "largest_force_left_eV_per_angstrom": 0.096, "dopants": {"Tl": {"effective_coordination_number": 2.94, "oxygen_bond_angstrom": 2.548, "share_of_its_oxygens_on_Si": 0.1, "share_of_its_oxygens_on_Hf": 0.9}}, "Si_O_Si_bridges": 47, "oxygens_on_one_Si": 2, "O_O_bonds": 0}, "structure_from_the_learned_potentials": {"cell_angstrom": [10.5, 10.5, 29.0], "elements": "Si O O O O O O O O O Si O Si O O Si Si Si O O O O Si O O O O O Si O O Si O O O Si Si O O O O O O O O Si O Si O O Si Si Si O Si Si Si Si O O Si O O Si O O O Si O O Si O O O Hf Hf Hf O O Hf Hf O O O O Hf O O O Hf O O Hf O O O Hf O O Hf Hf Hf O Hf O O O O Hf O Hf O O O Hf Hf O O O O Hf O Hf O Hf O O O O Hf O O O O O O O Hf O O O O Hf Hf Tl Tl O Tl Tl O Tl O Tl Tl O Tl", "tags": "101111111000101100001001001001001111110001001000101111111000110011000111211211111111222211121212121221211221222221112122212122121222112111211222111111111111", "positions_angstrom": [[6.832, 4.28, 11.475], [1.604, 3.578, 8.525], [9.019, 1.719, 9.369], [9.972, 1.347, 11.798], [7.69, 5.573, 11.902], [8.205, 9.78, 9.825], [6.933, 0.216, 12.101], [5.994, 4.593, 10.101], [5.668, 9.269, 10.31], [5.848, 6.997, 8.888], [1.526, 3.075, 6.992], [8.261, 9.441, 5.261], [9.247, 2.427, 10.77], [1.726, 1.472, 6.926], [9.89, 6.846, 11.865], [0.653, 7.792, 11.565], [8.939, 3.014, 5.907], [4.393, 4.19, 6.934], [9.164, 0.213, 7.384], [5.529, 4.785, 5.875], [4.086, 0.876, 10.483], [5.599, 0.946, 6.089], [9.341, 0.075, 5.766], [0.321, 9.263, 12.214], [7.541, 5.536, 7.445], [2.897, 3.779, 6.328], [3.96, 2.285, 12.794], [0.413, 10.182, 5.504], [8.28, 0.438, 8.704], [2.022, 7.163, 12.216], [4.138, 5.215, 8.167], [7.196, 8.347, 5.893], [1.77, 5.228, 10.619], [7.583, 8.166, 11.738], [0.91, 0.093, 9.999], [0.642, 0.23, 11.595], [1.56, 9.254, 9.326], [5.85, 4.04, 12.715], [1.435, 9.415, 7.744], [3.192, 10.084, 5.856], [8.231, 4.339, 5.203], [2.041, 0.675, 12.291], [5.116, 2.912, 7.63], [6.744, 0.899, 8.419], [8.398, 6.745, 9.635], [7.1, 5.345, 5.885], [7.702, 2.66, 6.93], [7.386, 6.855, 8.389], [3.064, 9.064, 9.886], [7.171, 6.848, 5.205], [1.342, 3.781, 10.083], [4.993, 5.738, 9.459], [3.159, 1.627, 11.568], [7.874, 3.04, 11.356], [4.39, 9.983, 9.685], [8.386, 6.86, 11.253], [7.095, 9.573, 11.044], [1.708, 10.411, 6.488], [7.702, 8.119, 7.422], [9.097, 1.572, 5.115], [4.411, 3.74, 13.379], [3.356, 4.911, 12.845], [4.488, 10.1, 8.085], [6.295, 1.896, 7.228], [0.776, 7.983, 9.952], [10.302, 3.623, 10.532], [5.653, 8.899, 5.911], [4.717, 10.113, 6.476], [10.487, 3.394, 6.418], [2.317, 2.757, 10.825], [2.846, 5.869, 11.632], [4.104, 6.283, 10.699], [4.672, 6.0, 23.885], [0.789, 2.437, 20.228], [0.423, 9.72, 16.946], [6.111, 9.503, 22.358], [8.244, 1.971, 17.158], [9.123, 4.986, 19.532], [2.01, 8.438, 17.743], [5.224, 0.819, 19.603], [2.338, 7.951, 19.665], [6.988, 3.747, 17.64], [6.131, 2.549, 20.302], [10.386, 5.446, 17.399], [2.231, 6.002, 23.834], [0.861, 2.502, 22.353], [9.923, 9.501, 23.885], [4.996, 0.752, 22.067], [6.166, 5.674, 20.171], [5.309, 2.628, 16.617], [3.591, 10.091, 19.172], [10.245, 7.752, 22.07], [3.604, 9.572, 16.813], [4.998, 7.75, 22.071], [3.715, 6.456, 19.681], [10.247, 4.252, 22.069], [9.636, 6.794, 18.637], [2.231, 2.502, 23.826], [4.453, 4.079, 17.87], [8.777, 4.25, 23.462], [6.114, 2.501, 22.363], [7.338, 4.024, 19.594], [9.923, 6.001, 23.884], [5.886, 7.606, 19.488], [1.115, 0.777, 17.981], [4.997, 4.25, 22.07], [2.272, 0.749, 21.871], [6.958, 2.122, 15.594], [0.862, 6.002, 22.359], [2.231, 9.505, 23.831], [3.525, 4.249, 23.459], [7.482, 2.504, 23.841], [7.525, 4.247, 21.878], [9.115, 0.188, 16.783], [3.591, 4.318, 19.602], [10.441, 3.632, 18.676], [7.524, 0.757, 21.878], [8.718, 2.444, 19.15], [7.524, 7.751, 21.877], [4.672, 9.5, 23.882], [3.525, 0.75, 23.456], [9.954, 2.934, 16.872], [6.111, 6.0, 22.36], [0.757, 6.791, 19.846], [3.526, 7.75, 23.46], [7.481, 9.505, 23.831], [6.058, 9.519, 20.241], [2.275, 4.253, 21.872], [1.136, 9.568, 20.269], [8.776, 7.751, 23.461], [9.925, 2.5, 23.882], [10.245, 0.751, 22.067], [4.954, 8.183, 17.892], [4.492, 3.666, 14.976], [4.672, 2.499, 23.885], [4.525, 8.73, 15.372], [9.846, 8.02, 17.053], [2.004, 0.888, 19.718], [7.482, 6.002, 23.833], [6.292, 1.116, 17.991], [7.668, 7.415, 18.662], [2.274, 7.751, 21.876], [0.862, 9.502, 22.357], [8.777, 0.751, 23.461], [1.845, 1.977, 15.435], [9.405, 5.862, 15.273], [1.832, 9.947, 15.622], [8.304, 0.67, 13.9], [5.576, 6.134, 16.28], [3.626, 2.181, 19.762], [4.282, 9.25, 13.177], [1.89, 4.306, 18.718], [2.242, 5.688, 16.66], [8.831, 10.375, 19.863], [4.016, 1.077, 16.592], [7.316, 8.957, 16.344]]}, "structure_after_r2SCAN": {"cell_angstrom": [10.5, 10.5, 29.0], "elements": "Si O O O O O O O O O Si O Si O O Si Si Si O O O O Si O O O O O Si O O Si O O O Si Si O O O O O O O O Si O Si O O Si Si Si O Si Si Si Si O O Si O O Si O O O Si O O Si O O O Hf Hf Hf O O Hf Hf O O O O Hf O O O Hf O O Hf O O O Hf O O Hf Hf Hf O Hf O O O O Hf O Hf O O O Hf Hf O O O O Hf O Hf O Hf O O O O Hf O O O O O O O Hf O O O O Hf Hf Tl Tl O Tl Tl O Tl O Tl Tl O Tl", "tags": "101111111000101100001001001001001111110001001000101111111000110011000111211211111111222211121212121221211221222221112122212122121222112111211222111111111111", "positions_angstrom": [[6.784, 4.282, 11.497], [1.604, 3.578, 8.525], [9.002, 1.738, 9.35], [9.961, 1.387, 11.776], [7.658, 5.568, 11.894], [8.201, 9.796, 9.837], [6.968, 0.199, 12.166], [5.933, 4.594, 10.129], [5.663, 9.333, 10.319], [5.848, 6.997, 8.888], [1.526, 3.075, 6.992], [8.261, 9.441, 5.261], [9.22, 2.452, 10.752], [1.726, 1.472, 6.926], [9.866, 6.857, 11.848], [0.612, 7.82, 11.557], [8.939, 3.014, 5.907], [4.393, 4.19, 6.934], [9.164, 0.213, 7.384], [5.529, 4.785, 5.875], [4.048, 0.932, 10.447], [5.599, 0.946, 6.089], [9.341, 0.075, 5.766], [0.272, 9.291, 12.192], [7.541, 5.536, 7.445], [2.897, 3.779, 6.328], [3.931, 2.32, 12.764], [0.413, 10.182, 5.504], [8.28, 0.438, 8.704], [1.994, 7.206, 12.188], [4.138, 5.215, 8.167], [7.196, 8.347, 5.893], [1.732, 5.274, 10.56], [7.537, 8.147, 11.704], [0.881, 0.116, 9.981], [0.613, 0.256, 11.581], [1.544, 9.274, 9.331], [5.82, 4.039, 12.757], [1.435, 9.415, 7.744], [3.192, 10.084, 5.856], [8.231, 4.339, 5.203], [2.03, 0.671, 12.262], [5.116, 2.912, 7.63], [6.744, 0.899, 8.419], [8.398, 6.729, 9.627], [7.1, 5.345, 5.885], [7.702, 2.66, 6.93], [7.386, 6.855, 8.389], [3.05, 9.101, 9.895], [7.171, 6.848, 5.205], [1.298, 3.815, 10.073], [4.974, 5.754, 9.462], [3.117, 1.663, 11.551], [7.829, 3.042, 11.336], [4.376, 10.018, 9.69], [8.362, 6.852, 11.25], [7.095, 9.591, 11.071], [1.708, 10.411, 6.488], [7.702, 8.119, 7.422], [9.097, 1.572, 5.115], [4.334, 3.785, 13.364], [3.319, 4.939, 12.755], [4.488, 10.1, 8.085], [6.295, 1.896, 7.228], [0.751, 8.006, 9.941], [10.25, 3.666, 10.494], [5.653, 8.899, 5.911], [4.717, 10.113, 6.476], [10.487, 3.394, 6.418], [2.244, 2.789, 10.842], [2.802, 5.919, 11.576], [4.058, 6.349, 10.65], [4.228, 6.265, 23.999], [0.348, 2.719, 20.35], [0.036, 10.028, 17.095], [5.667, 9.768, 22.472], [7.778, 2.05, 17.366], [8.676, 5.202, 19.708], [1.632, 8.735, 17.847], [4.775, 1.092, 19.744], [1.874, 8.193, 19.78], [6.64, 4.02, 17.733], [5.694, 2.814, 20.417], [9.769, 5.647, 17.509], [1.787, 6.267, 23.948], [0.417, 2.767, 22.467], [9.479, 9.767, 23.999], [4.552, 1.018, 22.181], [5.739, 5.955, 20.284], [4.923, 2.933, 16.728], [3.149, 10.425, 19.229], [9.801, 8.017, 22.184], [3.189, 9.894, 16.929], [4.554, 8.016, 22.186], [3.274, 6.723, 19.767], [9.803, 4.518, 22.183], [9.147, 7.009, 18.782], [1.787, 2.767, 23.94], [4.061, 4.28, 18.01], [8.333, 4.515, 23.576], [5.67, 2.767, 22.477], [6.875, 4.301, 19.724], [9.479, 6.266, 23.999], [5.416, 7.866, 19.551], [0.627, 1.116, 18.12], [4.553, 4.516, 22.185], [1.828, 1.014, 21.985], [6.628, 2.388, 15.752], [0.418, 6.268, 22.473], [1.787, 9.77, 23.946], [3.08, 4.514, 23.573], [7.038, 2.77, 23.955], [7.081, 4.512, 21.992], [8.682, 0.356, 16.756], [3.091, 4.571, 19.655], [9.967, 3.859, 18.787], [7.08, 1.022, 21.992], [8.267, 2.657, 19.307], [7.08, 8.017, 21.991], [4.228, 9.766, 23.996], [3.081, 1.015, 23.571], [9.425, 3.134, 16.979], [5.667, 6.266, 22.475], [0.318, 7.029, 19.939], [3.082, 8.015, 23.574], [7.037, 9.77, 23.946], [5.584, 9.77, 20.342], [1.83, 4.518, 21.986], [0.708, 9.836, 20.374], [8.332, 8.016, 23.575], [9.481, 2.765, 23.996], [9.801, 1.016, 22.181], [4.505, 8.48, 17.95], [4.268, 3.781, 14.954], [4.228, 2.764, 23.999], [3.987, 9.008, 15.416], [9.514, 8.323, 17.336], [1.564, 1.173, 19.851], [7.038, 6.268, 23.948], [5.853, 1.378, 18.129], [7.194, 7.664, 18.719], [1.83, 8.016, 21.99], [0.418, 9.767, 22.471], [8.333, 1.016, 23.575], [1.487, 2.294, 15.583], [8.129, 4.936, 15.695], [1.418, 10.293, 15.762], [8.111, 1.274, 13.941], [4.719, 6.772, 16.077], [3.172, 2.466, 19.935], [4.242, 9.367, 13.197], [1.415, 4.551, 18.718], [1.446, 6.101, 16.657], [8.383, 10.656, 20.052], [3.621, 1.392, 16.693], [7.264, 8.868, 16.35]]}, "run_times": ["melt and quench of 2 cells with the learned potential PET-MAD, 64 runs (156 atoms): 1,839 to 5,260 s each on 4 vCPUs (AMD EPYC, Intel Xeon).", "r²SCAN relaxation, 122 runs (156 atoms): 89 to 1,435 s each on 16 vCPUs (AMD EPYC, Intel Xeon).", "HSE06 single point, 4 runs (156 atoms): 441 to 870 s each on 16 vCPUs (AMD EPYC, Intel Xeon)."]}